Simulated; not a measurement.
{"formula": "Sr2ZnSb2", "space_group": "Cmc2_1", "property": "refractive index and optical absorption", "method": {"name": "r²SCAN+rVV10 by independent particles, moved to HSE06's gap, without excitons, local fields, phonons or spin–orbit coupling", "program": "dft", "known_error": "In our tests on 54 crystals with direct gaps over 1.2 eV, it missed the refractive index measured below the gap by 3% on average, while Abbe numbers were about a quarter too high, and absorption near the edge was often only half the measured."}, "notes": ["If p, d or f levels of Sb form a band edge, spin–orbit coupling mixes them, which can brighten a weak or forbidden transition, though not one that parity forbids, and can shrink the spread between polarisations.", "The remaining notes are on the crystal's structure and ground state.", "Without spin–orbit coupling, a narrow gap in r²SCAN+rVV10 of a compound of Sb, Te, Hg or Tl can be too wide as well as too narrow.", "With spin–orbit coupling a gap in r²SCAN+rVV10 is usually too narrow, so it needn't be nearer the real one than the gap without."], "caution": "Some of these results are doubtful; see the notes after them.", "values": {"refractive_index_at_long_wavelengths": 3.19, "electronic_permittivity": 10.2, "refractive_index_at_589_nm": 3.89, "refractive_index_at_589_nm_by_polarisation": {"along a": 4.06, "along b": 3.75, "along c": 3.85}, "birefringence_at_long_wavelengths": 0.03, "birefringence_at_589_nm": 0.312, "abbe_number": null, "onset_of_direct_absorption_at_1_per_μm_eV": 1.22, "onset_above_band_gap_eV": 0.28, "onset_of_direct_absorption_at_10_per_μm_eV": 2.23, "direct_absorption_at_589_nm_per_μm": 7.1, "efficiency_of_an_ideal_solar_cell_0.5_μm_thick_by_direct_absorption_percent": 23.5}, "structure": {"cell": {"a": 4.641, "b": 17.442, "c": 7.847}, "sites": [["Sr", "4a", 0, 0.0257, 0], ["Sr", "4a", 0, 0.2072, 0.3169], ["Zn", "4a", 0, 0.4117, 0.1493], ["Sb", "4a", 0, 0.1641, 0.7284], ["Sb", "4a", 0, 0.4339, 0.7873]], "relaxed_in": "r²SCAN+rVV10", "starting_structure": "a calculated one from the Open Quantum Materials Database"}, "ground_state": {"method": "r²SCAN+rVV10", "program": "dft", "energy_above_hull_meV_per_atom": 23, "magnetic_order": "none"}, "notes_on_the_results": {"notes": ["Every transition is moved up by 0.27 eV, which makes the least direct gap 1.09 eV, as in HSE06. The band gap in HSE06 is 0.95 eV, and without phonons nothing is absorbed between the two.", "The transition across r²SCAN+rVV10's least direct gap, at Γ, is weak: its Kane energy 2|p|²/m is 0.28 eV, as a mean over polarisations (0.85 along a, 0.00 along b and 0.00 along c). The first transition at that point whose mean Kane energy is 1 eV or more lies 0.11 eV higher.", "Some polarisation reaches 1 per μm at 1.19 eV, and at 1.36 eV all of them do, a spread of 0.17 eV. By axis, it is first reached at 1.36 eV along a, 1.19 eV along b and 1.22 eV along c.", "Up to 8 eV, the mean ε₂, smoothed by 0.1 eV, has a peak of 17 at 3.0 eV.", "Light of 589 nm lies above the direct gap, so the index there is the real part of a complex one, which we haven't tested and which can change fast with the wavelength. The mean index rises by 0.7833 from 656 to 486 nm, for an Abbe number of 3.7, which doesn't count, since the crystal absorbs at or near those wavelengths.", "Sunlight (AM1.5G) offers 51.1 mA/cm² above the band gap of 0.95 eV, of which a film 500 nm thick on a mirror, with no reflection at its front, absorbs 39.1 by direct transitions. With only the radiative loss of a perfect absorber with that gap, a film's efficiency would be 23.5%.", "Spin–orbit coupling, which is left out, narrows the least direct gap by 0.19 eV, and may move the onsets by as much. The absorption at 589 nm could then be much stronger.", "The onsets share the error of HSE06's gap. In our tests on 27 semiconductors to which it gave under 1 eV, HSE06 missed the measured gap by 0.2 eV on average.", "The remaining notes are on the crystal's structure and ground state.", "The crystal lies 23 meV per atom above another structure of this formula, one built by analogy with a form of Ba₂ZnSb₂, in space group Ibam."]}, "run_times": {"this_property": ["HSE06 single point with band energies (10 atoms, 48 k-points, bands at 3 k-points): 23 s on 16 vCPUs (AMD EPYC).", "r²SCAN+rVV10 single point with independent-particle optics (10 atoms, 144 k-points, 138 bands, k·p interpolation between the k-points): 1.9 min on 4 vCPUs (AMD EPYC).", "r²SCAN+rVV10 single point with independent-particle optics (10 atoms, 144 k-points, 1 k-point for the optics, 37 empty bands): 67 s on 4 vCPUs (AMD EPYC).", "Together these used 18 vCPU-minutes."]}}